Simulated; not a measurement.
{"formula": "Rb3TaPo3Se", "space_group": "R3m", "property": "relaxed structure and formation energy", "method": {"name": "r²SCAN+rVV10", "program": "our DFT code", "known_error": "On compounds with a large volume per atom in our tests, it missed measured formation enthalpies by 0.06 eV per atom and volumes by 1.7% on average."}, "notes": ["One compound that might be among its lowest competing phases, Ta₂₁Po₁₃ (structure by analogy, space group P6mm, with 136 atoms in its primitive cell), went uncalculated, so the energy above the hull may be too low.", "A learned potential took the relaxation's first steps, and DFT finished it. No distortion of lower symmetry was looked for, except any that an order of spins or orbitals brings, so the crystal may be unstable against one.", "The values with spin–orbit coupling rest on a further run, with no atom moved. All the others leave it out. In our tests on six compounds, our DFT code and VASP differed by 0.01 eV per atom on average in the coupling's effect on the formation energy.", "The hull is built from a list of measured and predicted phases of these elements, in the same method. Most of those were relaxed by a learned potential and then loosely by DFT, which in a few left the potential's cell as it was.", "In our tests the cohesive energies of 22 transition metals missed by 0.4 eV per atom on average, and a compound carries its elements' errors in proportion.", "Without spin–orbit coupling, which lowers free atoms of Tl, Pb, Bi and Po, the cohesive energy is too high.", "The density takes Po's mass number as 209.", "Our list of phases has no other structure of this formula, so none was compared.", "Nearly all the compounds of Po from which the hull is built are copies of like elements' compounds, so a missing competing phase is likelier than usual.", "Polonium has no stable isotope, so this crystal is radioactive.", "Without spin–orbit coupling, the gap in r²SCAN+rVV10 of a compound of Pb, Bi or Po can be far wider than the real one, as it is in PbTe and Bi₂Te₃.", "With spin–orbit coupling a gap in r²SCAN+rVV10 is usually too narrow, so it needn't be nearer the real one than the gap without."], "caution": "Some of these results are doubtful; see the notes after them.", "values": {"formation_energy_eV_per_atom": -0.851, "energy_above_hull_meV_per_atom": 25, "cohesive_energy_eV_per_atom": 3.46, "band_gap_eV": 1.42, "gap_is_direct": true, "least_direct_gap_eV": 1.42, "density_g_per_cm3": 5.64, "volume_Å3_per_atom": 42.06, "magnetic_order": "none", "formation_energy_with_spin_orbit_eV_per_atom": -0.796, "band_gap_with_spin_orbit_eV": 1.04, "least_direct_gap_with_spin_orbit_eV": 1.04, "dimensions_of_bonding": 3, "is_polar": true, "nearest_neighbours_Å": {"Ta–Se": 2.36, "Ta–Po": 2.73, "Rb–Se": 3.33}, "neighbours": {"Rb": "1 Se at 3.33 Å [1 more Se at 4.89 Å]", "Ta": "1 Se at 2.36 Å and 3 Po at 2.73 Å", "Po": "1 Ta at 2.73 Å", "Se": "1 Ta at 2.36 Å and 3 Rb at 3.33 Å"}, "shortest_distances_of_other_pairs_Å": {"Rb–Po": 3.7}, "lowest_mixture_of_other_formulas": [{"formula": "RbPo", "space_group": "Pbam", "share_of_atoms": 0.6, "formation_energy_eV_per_atom": -0.9, "structure_is_by_analogy": true}, {"formula": "RbTa2Se4", "space_group": "P-6m2", "share_of_atoms": 0.175, "formation_energy_eV_per_atom": -1.127, "structure_is_from": "our own calculations"}, {"formula": "Rb2Po3", "space_group": "Pnma", "share_of_atoms": 0.125, "formation_energy_eV_per_atom": -0.775, "structure_is_by_analogy": true}, {"formula": "Ta3Se", "space_group": "P4/nmm", "share_of_atoms": 0.1, "formation_energy_eV_per_atom": -0.413, "structure_is_from": "our own calculations"}], "energy_above_that_mixture_meV_per_atom": 25}, "structure": {"cell": {"a": 12.504, "c": 7.454}, "sites": [["Rb", "9b", 0.1523, 0.8477, 0], ["Ta", "3a", 0, 0, 0.6257], ["Po", "9b", 0.1196, 0.8804, 0.5114], ["Se", "3a", 0, 0, 0.9426]], "relaxed_in": "r²SCAN+rVV10", "before_relaxation": {"source": "a guess, made by putting other elements into another crystal's structure, with its cell estimated from like compounds, by learned potentials and a fit to DFT's volumes", "space_group": "R3m", "cell": {"a": 12.591, "c": 7.451}, "sites": [["Rb", "9b", 0.1523, 0.8477, 0], ["Ta", "3a", 0, 0, 0.6268], ["Po", "9b", 0.1183, 0.8817, 0.512], ["Se", "3a", 0, 0, 0.9455]]}}, "notes_on_the_results": {"notes": ["The strongest bonds, judged by their lengths, form a three-dimensional network only if contacts that aren't among the listed neighbours are counted too, of which the shortest is Rb–Po at 3.70 Å.", "The formation energy is relative to bcc Rb, bcc Ta, simple cubic Po and trigonal Se.", "The relaxed crystal is itself among the listed phases, one built by analogy with a form of Rb₃TaTe₃Se.", "No moments survive from a start with parallel spins.", "The band gap is direct, at the zone-boundary point k = (0, 1, 0.5). Here k is in the reciprocal axes of the conventional cell."]}, "run_times": {"relaxation_and_ground_state": ["The learned potential PET-MAD, first guess at the structure, which DFT may not use (8 atoms): 12 s on 4 vCPUs (AMD EPYC).", "Our DFT code, r²SCAN+rVV10 single point, 2 runs (8 atoms, 3×3×3 k-mesh): 33 s and 1.9 min (spin-polarised) on 4 vCPUs (Intel Xeon).", "Our DFT code, r²SCAN+rVV10 relaxation (8 atoms, 3×3×3 k-mesh, 15 steps): 4.5 min on 4 vCPUs (Intel Xeon).", "Our DFT code, r²SCAN+rVV10 relaxation (8 atoms, 5×5×5 k-mesh, 2 steps): 35 s on 16 vCPUs (Intel Xeon).", "Our DFT code, r²SCAN+rVV10 single point with band energies, 3 runs (8 atoms, 3×3×3 k-mesh): from 41 s (bands at 10 k-points) to 1.7 min (bands at 45 k-points) on 4 vCPUs (Intel Xeon), summing to 3.1 min.", "Our DFT code, r²SCAN+rVV10+SOC single point with band energies, 2 runs (8 atoms, 3×3×3 k-mesh): 21 s (bands at 7 k-points) and 2.4 min (with a search for the band edges over many further k-points) on 16 vCPUs.", "Together these used 95 vCPU-minutes."]}}